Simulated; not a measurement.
{"formula": "Ta2O5", "space_group": "C2/c", "property": "point defect", "of": {"defect": "interstitial Au"}, "method": {"name": "HSE06 supercell at one k-point, with the atoms relaxed from where r²SCAN left them after a search in PBEsol, and corrected for its size, with r²SCAN's changes of energy in a larger supercell of 168 atoms", "program": "VASP 6.6.1, with our DFT code for the band gap and the permittivities, and pydefect 0.10.1 for the correction", "known_error": "Twelve levels of V to Ni in five semiconductors, none an oxide or halide, lay 0.2 eV too near the valence band on average and up to 0.75; those tests had no larger supercell, no relaxation in the hybrid and no 4d or 5d guest. This method failed a later check on impurities of many sorts, though it would have passed without the cases in Ge. It missed 11 of 52 measured levels, and we allowed at most a fifth. With each missed one put at a band edge, it was off by 17% of the gap on average, and a guess of mid-gap by 24%. That leaves out 54 more, which it hadn't settled or hadn't been run for. Of the 33 in hosts other than Ge it missed 2, and was off by 9%, against that guess's 24%."}, "notes": ["Charges from +4 to +1 were calculated, in a supercell of 70 atoms whose images lie 9.7 Å apart. There, at one mean-value k-point, away from Γ, VASP relaxed 21 defect structures with PBEsol, and then, with r²SCAN, the best at each charge that the defect held. A relaxation stops, often at its first step in the second functional, once it is predicted to gain under 4 meV more in the first or 8 meV in the second, and that gain is counted. One that runs out of steps may have up to 50 meV left. The size correction (after Kumagai and Oba) uses a static permittivity of 20 to 47 by axis.", "Where Au has a partly filled d or f shell, its levels are less sure, since its starting structures and spins come from semilocal functionals, and a hybrid too can misplace such a shell.", "No charge more positive than +4 was calculated, though it may reach one, so a level may be missing. Each charge's spin was chosen at a k-point that splits degenerate levels, and in PBEsol unless another came close there, so a higher one may be the true one. Only its likeliest places were calculated, so a lower one may have been missed. Only the nearest neighbours are listed, so longer bonds may be left out.", "In such a compound of Ta, HSE06's gap may be too wide as well as too narrow, and the levels' depths err with it.", "Spin–orbit coupling is left out, though it is strong in the 5d shell of Au, so any level or spin that involves that shell is less sure.", "The remaining notes are on the crystal's structure and ground state.", "In a wide-gap oxide of Ti, V, Nb, Ta, Mo or W, the gap in r²SCAN is typically 0 to 15% below the measured edge of absorption, by our tests."], "caution": "Some of these results are doubtful; see the notes after them.", "values": {"host_band_gap_eV": 4.7, "stable_charges": null, "transition_levels": [{"charges": "+4/+3", "above_valence_band_eV": 1.06, "below_conduction_band_eV": 3.64}, {"charges": "+3/+1", "above_valence_band_eV": 1.74, "below_conduction_band_eV": 2.96}, {"charges": "+1/0", "above_valence_band_eV": null, "below_conduction_band_eV": null}]}, "structure": {"cell": {"a": 12.82, "b": 4.867, "c": 5.534, "beta": 103.83}, "sites": [["Ta", "8f", 0.1403, 0.2463, 0.2653], ["O", "4e", 0, 0.1032, 0.25], ["O", "8f", 0.1103, 0.4452, 0.975], ["O", "8f", 0.2049, 0.0707, 0.6276]], "relaxed_in": "r²SCAN", "starting_structure": "a calculated one from the Open Quantum Materials Database"}, "ground_state": {"method": "r²SCAN", "program": "our DFT code", "energy_above_hull_meV_per_atom": 0, "magnetic_order": "none"}, "notes_on_the_results": {"notes": ["VASP then relaxed the perfect cell and four of the defect's structures in HSE06, on the same lattice. The perfect cell's atoms moved by up to 0.04 Å, which gained 0.08 eV, and the defect's structures were given the same moves beforehand. The valence-band top is the perfect cell's highest level, moved by r²SCAN's step from its k-point to the true top. The gap of 4.70 eV is HSE06's by our DFT code on r²SCAN's structure, plus the 0.01 eV by which relaxing widened it at the cell's k-point. These values leave out spin–orbit coupling, which narrows the ground state's gap by 0.04 eV.", "The study in r²SCAN has these doubts. No charge more negative than +1 was calculated. The defect may rearrange again to take more carriers, so which of those are stable isn't known. The hybrid started only from its structures, so a level beside a charge of 0 isn't settled here either.", "With r²SCAN, VASP also relaxed the states that are stable or nearly so in a larger supercell, of 168 atoms whose images lie 12.8 Å apart, and corrected them likewise. That changed their energies by +0.15 eV at +4, 0.00 eV at +3, −0.07 eV at +2 and −0.03 eV at +1. HSE06 wasn't run in that cell, and its energies at those charges are given the same changes. A still larger cell might move a level by up to as much again, either way.", "As the Fermi level rises through the gap, the defect's charge seems to go from +4 to +3, then +1, then 0. (+4/+3) lies 1.06 eV above the valence-band top and 3.64 eV below the conduction-band bottom. (+3/+1) lies 1.74 eV above the valence-band top and 2.96 eV below the conduction-band bottom. It takes more than one electron at once (negative U), and there the charge +2 lies 0.23 eV higher. (+1/0) isn't settled: at a charge of 0, its electron might trap itself in so polar a crystal, and no distortion that would trap it was calculated. It isn't known whether the defect can turn negative.", "Counting from the valence-band top, the study from r²SCAN's energies, in HSE06's gap of 4.69 eV on r²SCAN's structure, has (+4/+3) at 1.25 eV; (+3/+1) at 1.75 eV; (+1/0) not settled. Not all of that study's levels are settled.", "At a charge of +3, it has 5 O at 1.98 to 2.40 Å. At a charge of +4, with one unpaired electron and 82% of the atoms' spin on one Au and two O, it has 6 O at 1.96 to 2.26 Å. At a charge of +1, it has 3 O at 2.00 to 2.35 Å.", "The defect's own relaxation in HSE06 gained 0.06 eV at +4, 0.05 eV at +3, 0.03 eV at +2 and 0.04 eV at +1.", "The following capture's numbers are only for information, and aren't settled, since one of its two states isn't counted as stable. At a charge of +3 the defect can capture an electron from the conduction-band bottom, which frees 2.73 eV. The atoms then move, by 3.7 amu^½ Å in mass-weighted distance, and give 1.46 eV to phonons, so the emission peaks at 1.27 eV. Of that relaxation, 0.30 eV is the correction for the cell's size, mostly for the ions' polarisation beyond it. The motion and its forces are only those within the cell. By the forces that set off that motion, the phonons' mean energy is 68 meV, and so the Huang–Rhys factor is 21. That makes the band 0.74 eV wide at half its height in the cold, and 0.80 eV at 300 K. The two states' parabolas cross 0.28 eV up, which is the classical barrier to capture without light. Any error in HSE06's gap passes into these energies. This capture is at the level (+3/+2), 1.97 eV above the valence-band top and 2.73 eV below the conduction-band bottom. That isn't among the levels above, since the state at a charge of +2 misses being stable by 0.23 eV where it comes nearest. In that state, with one unpaired electron and 50% of the atoms' spin on one Au, it has 5 O at 2.04 to 2.31 Å.", "This defect has no settled list of stable charges in HSE06, so the functionals aren't compared on those, or on whether it has donor or acceptor levels. Of the levels that can be compared, (+4/+3) differs most: r²SCAN and HSE06 put it 27% and 23% of the way up their gaps, and differ by 4% of the gap. Levels that aren't settled in HSE06 are left out of this comparison, and the functionals may differ more on those. These results aren't independent: the hybrid starts from r²SCAN's structures and spins and tries no other charge, and r²SCAN takes HSE06's band edges. The defect wasn't calculated in DD-RSH-CAM.", "Across a series of dopants between the atoms in this crystal, r²SCAN, HSE06 and DD-RSH-CAM mostly agree on the trend of the levels that all three give as values. Among 7 dopants, 13 pairs of those levels have the same charges and lie at least 5% of the gap apart in some functional, and all three put 11 of these pairs in the same order. That leaves out any level that one of them doesn't settle, on which they may agree less. On whether a dopant can turn positive, negative, both or neither anywhere in the gap, they agree for 6 of the 6 whose stable charges all three give."]}, "run_times": {"this_property": ["Our DFT code, r²SCAN single point (14 atoms, 60 k-points): 4 s on 4 vCPUs (AMD EPYC).", "Our DFT code, HSE06 single point with band energies (14 atoms, 36 k-points, bands at 7 k-points): 61 s on 16 vCPUs (AMD EPYC).", "Our DFT code, r²SCAN single point with band energies (14 atoms, 120 k-points, bands at 4 k-points): 8 s on 4 vCPUs (AMD EPYC).", "Our DFT code, r²SCAN DFPT Γ-point phonons, permittivity and Born charges with their ground state (14 atoms, 60 k-points, further k-points of its own for the field's response): 23 s on 16 vCPUs (AMD EPYC).", "pydefect, finite-size charge corrections, 35 runs: 2 to 4 s each on 4 vCPUs (AMD EPYC), summing to 84 s.", "Its runs, timed or not, include those on the perfect crystal, and the semilocal search for the defect's structures."]}}